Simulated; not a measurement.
{"formula": "RbDyO2", "space_group": "R-3m", "property": "point defect", "of": {"defect": "O vacancy"}, "method": {"name": "r²SCAN supercell at one k-point, searched from several starting structures in PBEsol, corrected for its size, and set against HSE06's band edges", "program": "VASP 6.6.1, with our DFT code for the band edges and the permittivity, and pydefect 0.10.1 for the correction", "known_error": "Seven anion vacancies' levels were 0.6 eV from measured ones on average; formation energies were 0.5 eV off for Schottky and Frenkel pairs, nearly all in halides, and a like calculation of neutral oxygen vacancies was 0.8 eV off."}, "notes": ["Charges from +2 to 0 were calculated, in a supercell of 48 atoms whose images lie 9.7 Å apart. There, at one mean-value k-point, away from Γ, VASP relaxed five defect structures with PBEsol, and then, with r²SCAN, the best at each charge that the defect held. A relaxation stops, often at its first step in the second functional, once it is predicted to gain under 4 meV more in the first or 8 meV in the second, and that gain is counted. One that runs out of steps may have up to 50 meV left. The size correction (after Kumagai and Oba) uses a static permittivity of 10.0 to 17.0 by axis.", "Aligned by the mean electrostatic potential, HSE06's valence-band top lies 0.72 eV below r²SCAN's, and its conduction-band bottom 0.27 eV above r²SCAN's, whose gap is 4.08 eV with the supercell's settings. The 4f electrons of Dy are held in the core, so any band edge, level or trapping that they would bring is left out. Unless it is said below, a deep level stays put while those edges move, so its depth changes by that edge's shift.", "The remaining notes are on the crystal's structure and ground state.", "Dy is calculated as trivalent, with its 4f electrons held in the core, so their moment and levels are left out. Its PAW file is pslibrary's, regenerated with an added f projector that was set by agreement with VASP.", "The gap in r²SCAN is usually too narrow, but the 4f levels that are left out, above all Pr's and Tb's, can really lie inside a wide gap, and make the real one narrower still."], "caution": "Some of these results are doubtful; see the notes after them.", "structure": {"cell": {"a": 3.478, "c": 19.527}, "sites": [["Rb", "3a", 0, 0, 0], ["Dy", "3b", 0, 0, 0.5], ["O", "6c", 0, 0, 0.2253]], "relaxed_in": "r²SCAN", "starting_structure": "a measured one from the Crystallography Open Database"}, "values": {"host_band_gap_eV": 5.08, "stable_charges": [2, 1, 0], "further_charges_may_be_stable": true, "transition_levels": [{"charges": "+2/+1", "above_valence_band_eV": 2.67, "below_conduction_band_eV": 2.41}, {"charges": "+1/0", "above_valence_band_eV": 4.21, "below_conduction_band_eV": 0.86}], "formation_energy_with_fermi_level_at_valence_band_top_eV": {"+2": -4.01, "+1": -1.34, "0": 2.87}, "formation_energy_with_fermi_level_in_mid_gap_eV": 1.06, "growth_for_these_energies": {"favours_the_defect": "most", "chemical_potentials_from_elements_at_0_K_eV": {"O": -4.25}, "in_equilibrium_with": ["elemental Rb", "solid Dy₂O₃ from the Materials Project"]}, "opposite_growth": {"chemical_potentials_from_elements_at_0_K_eV": {"O": -1.1}, "in_equilibrium_with": ["O₂ gas at 1000 K and 1 bar"], "adds_to_formation_energy_eV": 3.15}, "unpaired_electrons": {"+2": 0, "+1": 1, "0": 0}, "capture_of_a_carrier": {"charge_before": 1, "captures": "hole", "zero_phonon_line_eV": 2.67, "relaxation_energy_eV": 0.8, "mean_phonon_energy_meV": 43, "huang_rhys_factor": 18.8, "classical_barrier_to_nonradiative_capture_eV": 1.09, "emission_peak_if_radiative_eV": 1.87, "emission_width_at_300_K_eV": 0.53}}, "ground_state": {"method": "r²SCAN", "program": "our DFT code", "energy_above_hull_meV_per_atom": 0, "magnetic_order_without_4f_moments": "none"}, "notes_on_the_results": {"notes": ["At a charge of +2, its 3 nearest Dy (at first 2.31 Å away) move about 0.25 Å outwards. At a charge of +1, with one unpaired electron and 80% of the atoms' spin on three Dy and three Rb, its 3 nearest Dy (at first 2.31 Å away) move about 0.15 Å outwards. At a charge of 0, its 3 nearest Dy (at first 2.31 Å away) move about 0.1 Å outwards.", "At a charge of +1 the defect can capture a hole from the valence-band top, which frees 2.67 eV. The atoms then move, by 2.8 amu^½ Å in mass-weighted distance, and give 0.80 eV to phonons, so the emission peaks at 1.87 eV. Of that relaxation, 0.39 eV is the correction for the cell's size, mostly for the ions' polarisation beyond it. The motion and its forces are only those within the cell. By the forces that set off that motion, the phonons' mean energy is 43 meV, and so the Huang–Rhys factor is 19. That makes the band 0.43 eV wide at half its height in the cold, and 0.53 eV at 300 K. The two states' parabolas cross 1.1 eV up, which is the classical barrier to capture without light. Any error in HSE06's gap passes into these energies. Stiff modes rule the phonons' mean energy, so the Huang–Rhys factor is a lower bound. The hole is taken from its band's edge, though by this method it first traps itself in this crystal, by 0.49 eV, which would lower the zero-phonon line by as much. In our tests in GaN, this method's emission peaks were 0.15 to 0.9 eV too low.", "No run was made at a negative charge, since the search stops where PBEsol shows no level of the defect's own for more electrons, so such a state isn't ruled out.", "O₂ is taken as no richer than at 1000 K and 1 bar, and all else is at 0 K. With the Fermi level less than 2.01 eV above the valence-band top its energy is below zero, so it would form until it had pushed the Fermi level back.", "HSE06 often makes so wide a gap too narrow, by a few tenths of an eV or, in the widest, by over 2 eV, so levels may lie further from one edge or both than is given, and one just inside the true gap may be missed. The edges' error also passes into the formation energies of charged states, and of those with a shallow or localised carrier.", "Another form of this crystal is 2 meV per atom lower, so this one may be unstable to a distortion that this supercell can't hold."]}, "run_times": {"this_property": ["Our DFT code, r²SCAN single point (4 atoms, 196 k-points): 5 s on 4 vCPUs (AMD EPYC).", "Our DFT code, HSE06 single point with band energies (4 atoms, 81 k-points, bands at 2 k-points): 19 s on 16 vCPUs (AMD EPYC).", "Our DFT code, r²SCAN single point with band energies (4 atoms, 432 k-points, bands at 4 k-points): 7 s on 4 vCPUs (AMD EPYC).", "Our DFT code, r²SCAN DFPT Γ-point phonons, permittivity and Born charges with their ground state (4 atoms, 196 k-points, 256-point k-mesh for the field's response in a reduced basis, 672-point k-mesh for the sum of the electric susceptibility): 99 s on 4 vCPUs (Intel Xeon 6975P-C).", "pydefect, finite-size charge corrections, 7 runs: 2 to 3 s each on 4 vCPUs, summing to 15 s.", "Its runs, timed or not, include those on the perfect crystal, and any on an element, but not those behind its hull of competing phases."]}}